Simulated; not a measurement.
{"formula": "K2TlRhBr6", "space_group": "R-3", "property": "band gap", "method": {"name": "HSE06, without phonons or spin–orbit coupling, but for the values that name the coupling", "program": "dft", "known_error": "In our tests on 13 compounds of Ru, Rh or Os without moments, to which it gave under 2.3 eV, HSE06's gap was always wider than the measured one, by 0.35 eV on average."}, "notes": ["The change that spin–orbit coupling makes to the gap is from HSE06 made self-consistent with it.", "In our tests on five halides of Tl or Pb, HSE06's gap with the coupling was 0.4 to 1.0 eV narrower than the measured one.", "Coordinates of k are in the reciprocal axes of the conventional cell."], "structure": {"cell": {"a": 7.951, "c": 17.479}, "sites": [["K", "6c", 0, 0, 0.2597], ["Tl", "3a", 0, 0, 0], ["Rh", "3b", 0, 0, 0.5], ["Br", "18f", 0.0521, 0.2805, 0.5814]], "relaxed_in": "r²SCAN+rVV10", "starting_structure": "a calculated one from the Alexandria database"}, "values": {"band_gap_eV": 2.33, "gap_type": "direct", "valence_top_at": "zone-boundary point k = (0.5, 0, 0.5)", "conduction_bottom_at": "zone-boundary point k = (0.5, 0, 0.5)", "least_direct_gap_eV": 2.33, "band_gap_with_spin_orbit_eV": 2.18, "gap_type_with_spin_orbit": "indirect", "least_direct_gap_with_spin_orbit_eV": 2.23}, "ground_state": {"method": "r²SCAN+rVV10", "program": "dft", "energy_above_hull_meV_per_atom": 43, "band_gap_eV": 1.53, "band_gap_with_spin_orbit_eV": 1.39, "magnetic_order": "none"}, "run_times": {"this_property": ["HSE06 single point with band energies, 2 runs (10 atoms): 10 s (16 k-points, bands at 2 k-points) and 13 s (3×3×3 k-mesh, bands at 5 k-points) on 16 vCPUs (Intel Xeon).", "HSE06+SOC single point with band energies (10 atoms, 16 k-points, bands at 2 k-points): 1.8 min on 16 vCPUs (Intel Xeon).", "Together these used 34 vCPU-minutes."]}}